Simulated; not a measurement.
{"film": "amorphous Ga–Zn oxide (Ga:Zn = 5:1)", "defect": "an oxygen vacancy", "method": "Plane-wave PAW DFT in VASP 6.6.1, with the potentials In_d, Ga_d_GW, Zn, O and H, at 450 eV, in a periodic amorphous cell of about 72 metal atoms, made self-consistent at the one k-point (¼, ¼, ¼). Each run begins with a rough one in PBEsol, which in a charged cell gives a BRMIX warning, as it starts from neutral atoms. Every run is a single point at a structure that r²SCAN relaxed in our DFT code, in a cell that a learned potential had quenched. A defect's structure is a minimum from a search about one site. It needn't be the lowest there, nor its charge the stable one. The cell has one defect for about 100 O, and a uniform background cancels any charge. Its O are matched to the perfect film's by the least movement, which also names any vacant site, and a distance from the defect is from the nearest of that site and its H. r²SCAN and LAK are meta-GGAs, and HSE06 is a screened hybrid. A shift is a core electron's binding energy, as XPS sees it, less its element's mean in the perfect cell. An initial-state shift has no hole, and is that of the depth of r²SCAN's 1s level, for the metals too. A shift with the hole comes from the cost in total energy of taking an electron from one atom's O 1s, In 3d, Ga 2p or Zn 2p shell and out of the cell, while the valence electrons relax, without spin, and the atoms and the other core electrons are held. That cost less the 1s level's depth is set against its mean over eight O, or two atoms of that metal, drawn at random from the perfect cell, and the difference is added to the initial-state shift. A defect's cell is aligned with the perfect one on the levels of the half of the atoms that lie furthest from the defect. The atoms described are any hydroxyl's O, the nearest metal to any H on metal and, where electrons are trapped, the nearby metal or pair of metals whose spheres gain most s electrons in r²SCAN. Beside an H, those must also match the metals that hold the electrons in our DFT code. If that leaves no O or no metal, the most changed one is added, which is that within 4 Å whose 1s level the defect moves most, up or down. In, Ga and Zn count as bonded to O within 2.65, 2.35 and 2.5 Å, and to H within 2.45, 2.2 and 2.25, and H to O within 1.3.", "film's_making": "The film is modelled by 8 cubic, periodic and stoichiometric cells of 174 atoms, with no surface and no hydrogen of their own. A learned potential cooled each from a melt, at 10 K/ps from 1,900 to 700 K, at no pressure. r²SCAN relaxed the cells to zero pressure, though a cube keeps a shear stress of about 1 GPa, and aged them: it put a vacancy (neutral, and +2) or a proton at each O, or a hydride beside each metal atom, relaxed, undid that and relaxed again, and kept any form that was over 0.04 eV lower with no O–O or metal–metal bond. A wider search can still find lower ones. A sputtered or ALD film isn't made so, and its structure may differ.", "known_errors": "An initial-state shift can have the wrong sign beside a defect: in our first 450 or so defects, r²SCAN's hole added 0.4 to 1.0 eV at a hydroxyl, and took 0.3 to 1.0 eV from a metal with trapped electrons, 0.2 ± 0.1 from a hydride's metal and 0.1 ± 0.2 from an O beside a vacancy. Beside a charged defect that was alone, with no free carriers, the shifts would be roughly 0.2 eV higher for each positive charge and lower for each negative one, which can be 100% of them, and that isn't added. The few drawn atoms leave the zero of the shifts with a hole unsure by about 0.04 eV, or 8% of a shift of 0.5 eV. In five defects' cells, a cutoff of 600 eV or four k-points moved r²SCAN's shifts by at most 0.01 eV, or 2% of their mean size. Between gases, such shifts were within about 5% of those of PySCF with all electrons, though each metal had only two or three gases. No larger cell was tried, and no second code has repeated a film.", "lab_check": "Against hydroxyls' measured O 1s shifts in eight crystalline hydroxides and oxyhydroxides, r²SCAN's were 14% (0.16 eV) off on average, mostly too small, which passes our bar of 25%. LAK's and HSE06's were 12% off. In amorphous InGaZnO₄, ZnGa₂O₄ and ZnAl₂O₄, seven separations of O 1s from a metal's line, less the same in that metal's own oxide, were 92% (0.23 eV) off in r²SCAN, which misses that bar, though the sources themselves scatter by 0.1 to 0.3 eV. The shifts of metal–metal bonds in GaSe and InSe had the right sign and were 33% too small, but are too few for a test. No shift at a vacancy or a hydride was checked.", "series": "XPS shifts: oxygen vacancies in amorphous Ga–Zn oxide (Ga:Zn = 5:1)", "cell": {"name": "cell 7, site 72", "atoms_with_no_defect": "Ga60 Zn12 O102", "side_Å": 12.86, "film's_density_g/cm³": 5.2}, "charge": "0", "metals_about_the_vacant_site_in_the_perfect_film": "Ga3", "atoms_within_4_Å_of_the_defect_or_described_below,_by_their_numbers_in_this_cell,_xyz_in_Å": "the vacant site: 0.00 0.00 0.00; Ga 28: -0.76 0.67 -1.12; Ga 14: 1.50 0.05 -0.29; O 167: -1.53 1.64 0.37; Ga 39: -0.88 -1.95 0.99; O 149: 0.12 -2.38 -0.45; O 74: 2.19 -0.47 1.43; O 161: -2.46 -1.05 0.73; O 127: -0.46 -1.01 2.56; Ga 0: -0.58 2.14 1.86; O 163: 2.24 1.78 -0.59; O 84: -2.20 -0.09 -2.07; O 171: 2.56 -1.06 -1.34; O 99: -0.27 2.12 -2.25; O 138: 1.04 1.63 2.46; Ga 37: 1.15 -0.16 3.05; Ga 23: -2.92 0.66 1.33; O 140: 0.42 -0.83 -3.18; Ga 17: 1.17 2.95 -1.53; Ga 41: 1.60 -2.22 -2.47; O 153: -1.99 1.29 2.90; Zn 62: -1.47 -1.33 -3.35", "atoms": [{"line": "O 1s of atom 99", "is": "the most changed O within 4 Å", "neighbours_(and_how_many_O_each_metal_has)": "Ga at 1.81 Å (4 O), Ga at 1.90 Å (3 O), Zn at 1.96 Å (4 O)", "from_the_defect_Å": 3.1, "in_the_perfect_film": "Ga at 1.82 Å (4 O), Ga at 1.84 Å (4 O), Zn at 2.00 Å (4 O)", "moved_from_there_Å": 0.05, "initial-state_shift_in_r²SCAN_eV": -0.29, "of_which_the_change_from_the_perfect_film_eV": -0.4, "shift_with_the_hole_eV": {"r²SCAN": -0.46, "LAK": -0.48, "HSE06": -0.5}}, {"line": "Ga 2p of atom 28", "is": "a metal with a share of the trapped electrons", "neighbours": "O at 1.89, 1.90 and 1.94 Å; nearest metal Ga at 2.49 Å", "from_the_defect_Å": 1.51, "in_the_perfect_film": "O at 1.84, 1.84, 1.86 and 1.89 Å; nearest metal Ga at 2.99 Å", "moved_from_there_Å": 0.47, "s_electrons_gained_in_r²SCAN": 0.1, "initial-state_shift_in_r²SCAN_eV": -0.34, "of_which_the_change_from_the_perfect_film_eV": -0.18, "shift_with_the_hole_eV": {"r²SCAN": -0.74, "LAK": -0.79, "HSE06": -0.8}}, {"line": "Ga 2p of atom 14", "is": "a metal with a share of the trapped electrons", "neighbours": "O at 1.86, 1.91 and 1.92 Å; nearest metal Ga at 2.49 Å", "from_the_defect_Å": 1.53, "in_the_perfect_film": "O at 1.81, 1.83, 1.84 and 1.86 Å; nearest metal Ga at 3.14 Å", "moved_from_there_Å": 0.35, "s_electrons_gained_in_r²SCAN": 0.08, "initial-state_shift_in_r²SCAN_eV": -0.54, "of_which_the_change_from_the_perfect_film_eV": 0.06, "shift_with_the_hole_eV": {"r²SCAN": -0.94, "LAK": -1.01, "HSE06": -1.01}}], "other_atoms_within_4_Å": {"columns": "the atom (and its neighbours), its distance from the defect in Å, its initial-state shift in r²SCAN, and the change in that from the perfect film, in eV", "rows": ["O 167 (Ga3) 2.27 -0.16 -0.12", "Ga 39 (4 O, was 5 O) 2.35 0.11 0.25", "O 149 (Ga2, was Ga3) 2.43 -0.32 0.20", "O 74 (Ga3) 2.66 -0.27 -0.09", "O 161 (Ga3) 2.77 -0.04 0.12", "O 127 (Ga4) 2.79 0.28 0.33", "Ga 0 (4 O) 2.90 -0.16 -0.10", "O 163 (Ga2Zn) 2.93 -0.57 -0.29", "O 84 (Ga2Zn) 3.02 -0.30 -0.24", "O 171 (Ga3) 3.08 -0.81 -0.10", "O 138 (Ga2Zn) 3.13 -0.22 0.03", "Ga 37 (5 O) 3.27 0.15 0.09", "Ga 23 (5 O) 3.27 0.04 -0.05", "O 140 (Ga2Zn) 3.31 -0.50 0.05", "Ga 17 (4 O) 3.52 -0.19 -0.23", "Ga 41 (5 O, was 6 O) 3.68 -0.48 0.11", "O 153 (Ga3Zn) 3.75 0.17 0.00", "Zn 62 (4 O) 3.89 -0.29 -0.06"]}, "initial-state_shifts_in_r²SCAN_of_the_cell's_101_O": {"mean_change_from_the_perfect_film_of_the_12_within_4_Å_eV": -0.04, "greatest_eV": {"here": 0.89, "at_the_same_sites_in_the_perfect_film": 0.88}, "number_over_+0.8_eV": {"here": 3, "at_the_same_sites_in_the_perfect_film": 3}}, "mean_seconds_for_one_hole_on_16_vCPUs,_with_the_last_two_starting_from_r²SCAN's_orbitals": {"the start in PBEsol": 299, "r²SCAN": 368, "LAK": 395, "HSE06": 3946}, "run_times": ["r²SCAN ground state, with core levels and field gradients, in VASP, 2 runs (173 to 174 atoms): 551 to 826 s each on 16 vCPUs (AMD EPYC).", "single points with a core hole in r²SCAN, then LAK, then HSE06, in VASP, 3 runs (173 atoms): 4,040 to 6,653 s each on 16 vCPUs (AMD EPYC, Intel Xeon).", "LAK ground state, with core levels and field gradients, in VASP (173 atoms): 622 s on 16 vCPUs (AMD EPYC).", "HSE06 ground state, with core levels and field gradients, in VASP (173 atoms): 3,254 s on 16 vCPUs (AMD EPYC)."]}